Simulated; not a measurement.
{"material": "amorphous SiO₂/largely crystalline HfO₂ with an oxide layer of 75% Ti and 25% Ge", "family": "dipole layers between amorphous silica and largely crystalline hafnia", "design": {"dopant": "Ti", "codopant": "Ge", "share": 25}, "added_cations_1e14_per_cm2": {"Ge": 1.81, "Ti": 5.44}, "method": "Learned potentials made this structure. NEP89 quenched the two films, and PET-MAD relaxed them, and then, with every mass set to 25 u, melted the middle of the stack at 5000 K, held it at 3200 K for 4.5 ps, cooled it to 1400 K in 9 ps and then to 100 K, and relaxed it. r²SCAN at 500 eV (PAW, Γ point, dipole correction) then relaxed it for up to 12 steps, towards 0.12 eV/Å. Atoms tagged 0 stayed where the potentials put them, and those tagged 2 moved as one body. The undoped stacks' and crystalline oxides' values were calculated beforehand in the DFT code, with the same PAW files. A threshold shift is the vacuum step of a blank, which is the same stack with a layer of HfO₂, less this stack's.", "check_against_measurements": "This method missed its check: for six elements, differences between mean shifts were 0.32 V off, where 0.25 was allowed and predicting no change gives 0.44. That supports a large change's direction, and not its size. The other quantities are unchecked. No measured shift was compared for Ge. Measured with Ti alone, in other stacks: about +0.25 V for 1 nm of its oxide (Maeng et al., Applied Physics Letters 96, 082905, 2010).", "limits": "There is no silicon channel, gate metal or fixed charge, and the layer was put at the interface by hand. The potentials have no explicit long-range electrostatics. PET-MAD's energies favour large dipoles more than r²SCAN's do, so it probably exaggerates differences between layers. The slab's free faces can set its gap. The melt's height is fixed by an assumed volume for each oxide, which the added thickness mostly repeats.", "note": "This is one small glass. Its step scatters from glass to glass by 0.6 to 1.2 V, depending on the layer, so only the mean of many is a prediction. A state's shares are as the DFT code divides it among the atoms, and another division would give other shares.", "zero_of_the_shifts": "The blank only adds HfO₂ to HfO₂, which should shift nothing, yet its vacuum step lies 0.26 ± 0.05 V from that of the stack with no layer, for an unknown cause. So the zero of these shifts is unsure by about that much, and those from the blank were mostly more negative than the measured ones. This layer's mean shift is negative from the blank and positive from the stack with no layer, so the calculation doesn't show which way it moves a threshold.", "threshold_shift_of_all_cells_V": {"mean": -0.078, "standard_error": 0.054, "cells": 124, "mean_from_the_stack_with_no_layer": 0.187}, "r2SCAN": {"vacuum_step_hafnia_less_silica_eV": -1.08, "slab_gap_eV": 3.041, "highest_filled_state_shares": {"O": 0.95, "Si": 0.0, "Hf": 0.05, "Ge": 0.0, "Ti": 0.0}, "lowest_empty_state_shares": {"O": 0.22, "Si": 0.01, "Hf": 0.0, "Ge": 0.0, "Ti": 0.77}, "threshold_shift_V": -0.745, "largest_force_left_eV_per_angstrom": 0.077, "dopants": {"Ge": {"effective_coordination_number": 4.42, "oxygen_bond_angstrom": 1.804, "share_of_its_oxygens_on_Si": 0.11, "share_of_its_oxygens_on_Hf": 0.78}, "Ti": {"effective_coordination_number": 4.09, "oxygen_bond_angstrom": 1.847, "share_of_its_oxygens_on_Si": 0.43, "share_of_its_oxygens_on_Hf": 0.38}}, "Si_O_Si_bridges": 42, "oxygens_on_one_Si": 12, "O_O_bonds": 0}, "structure_from_the_learned_potentials": {"cell_angstrom": [10.5, 10.5, 29.0], "elements": "O Si O O O O O O Si Si O O O Si O O O Si O O Si O O O Si Si O Si Si Si Si O O O O O O Si Si O Si O Si O O O O O Si Si O O O Si O O O Si O O Si O Si O O Si Si O O O O O Hf O O O Hf O O O O O O O O O Hf O Hf O O O O O O O Hf O O O O O Hf O Hf O O O Hf O Hf Hf Hf O O O Hf O Hf Hf O O O Hf Hf O Hf O Hf O O Hf O O O Hf O Hf Hf Hf O Hf O O O Ge Ti O O O O Ti Ge O O O Ti Ti O O O O Ti O O O Ti O", "tags": "110000110001111101010001101100011000100010010101110001001001010101101000212111222211222212122122111221111212222212121111211221222122111112122111111111111111111111111111", "positions_angstrom": [[9.768, 3.598, 12.163], [0.8, 1.088, 9.315], [7.84, 9.416, 5.692], [8.157, 5.403, 7.481], [1.144, 0.239, 5.938], [3.814, 4.537, 5.679], [6.804, 8.679, 10.277], [7.017, 0.852, 9.589], [5.002, 1.686, 6.214], [2.759, 5.348, 6.641], [5.724, 2.92, 5.468], [4.951, 1.37, 12.794], [4.8, 10.405, 10.291], [4.662, 0.004, 11.938], [9.209, 9.708, 20.097], [8.08, 4.769, 14.28], [7.448, 3.324, 8.989], [8.955, 4.782, 11.433], [1.737, 1.59, 8.06], [3.14, 10.116, 12.325], [8.158, 5.497, 5.853], [0.932, 2.723, 5.74], [3.029, 6.828, 6.06], [9.307, 4.93, 9.853], [9.748, 7.817, 11.613], [9.995, 9.21, 8.744], [9.845, 8.336, 10.097], [0.364, 2.447, 11.837], [6.322, 9.556, 6.258], [4.019, 7.942, 6.676], [8.679, 4.283, 8.531], [5.446, 5.601, 9.956], [9.402, 6.257, 12.006], [1.177, 5.092, 6.54], [6.14, 9.698, 7.875], [0.122, 8.522, 5.695], [5.96, 0.356, 15.08], [4.744, 5.787, 8.538], [5.435, 4.437, 5.922], [9.903, 0.354, 8.793], [5.875, 4.339, 10.906], [5.652, 0.36, 5.597], [0.051, 3.935, 6.318], [3.848, 7.478, 12.842], [9.838, 3.474, 7.713], [5.385, 2.943, 10.23], [8.956, 8.503, 7.731], [1.436, 0.009, 10.368], [7.185, 9.84, 15.347], [6.297, 2.209, 9.081], [4.578, 7.365, 8.112], [5.369, 8.294, 5.844], [9.338, 4.465, 5.364], [6.874, 8.426, 11.92], [8.583, 6.984, 5.453], [2.973, 9.179, 6.585], [0.44, 2.393, 10.208], [1.333, 9.26, 6.542], [5.412, 1.902, 7.759], [5.717, 5.81, 14.896], [9.041, 8.372, 6.109], [8.641, 0.105, 15.083], [1.845, 1.586, 6.441], [8.479, 8.6, 12.275], [5.596, 4.886, 7.485], [4.983, 1.496, 14.462], [6.172, 9.951, 9.48], [3.397, 1.702, 6.031], [0.736, 8.175, 12.246], [3.217, 5.222, 8.224], [0.969, 8.95, 8.099], [6.674, 5.241, 5.224], [6.451, 7.816, 23.35], [6.754, 4.155, 17.897], [10.407, 6.078, 23.723], [3.954, 6.013, 20.123], [8.029, 6.774, 14.595], [9.322, 2.503, 20.103], [2.349, 9.574, 23.77], [5.154, 9.565, 23.72], [2.668, 4.318, 21.946], [10.448, 4.329, 21.76], [2.004, 7.218, 14.852], [0.378, 1.862, 15.556], [2.35, 6.068, 23.764], [7.924, 0.819, 21.959], [6.45, 0.817, 23.346], [7.596, 9.57, 23.776], [0.199, 4.239, 19.639], [10.454, 0.82, 21.763], [6.784, 8.686, 19.45], [10.4, 2.581, 23.714], [2.674, 0.819, 21.955], [3.752, 1.447, 18.07], [5.204, 7.81, 21.762], [7.926, 7.823, 21.966], [0.818, 8.285, 15.922], [1.632, 4.149, 18.081], [6.442, 2.696, 19.947], [5.197, 4.315, 21.754], [2.344, 2.573, 23.765], [6.878, 0.709, 18.65], [7.932, 2.527, 18.574], [7.296, 9.37, 16.878], [6.891, 4.171, 15.697], [10.456, 7.835, 21.77], [3.456, 1.269, 14.984], [7.92, 4.325, 21.953], [3.788, 6.068, 22.237], [7.591, 2.57, 23.765], [9.038, 6.073, 22.25], [1.2, 4.322, 23.343], [2.714, 6.005, 18.349], [5.203, 0.812, 21.759], [4.067, 7.395, 17.952], [5.153, 6.061, 23.715], [5.041, 7.791, 19.605], [6.474, 6.137, 19.542], [0.188, 7.764, 19.561], [8.118, 6.006, 18.396], [5.149, 2.568, 23.712], [1.954, 5.565, 11.686], [6.517, 6.923, 12.475], [1.206, 7.823, 23.353], [1.2, 0.822, 23.348], [7.703, 6.137, 16.456], [3.789, 9.569, 22.242], [7.596, 6.066, 23.774], [9.034, 2.574, 22.24], [1.328, 6.037, 19.847], [10.406, 9.581, 23.734], [3.784, 2.569, 22.236], [3.936, 2.738, 20.157], [9.123, 7.859, 18.241], [4.27, 9.652, 20.064], [0.211, 0.61, 19.66], [4.012, 4.298, 18.129], [6.446, 4.318, 23.342], [5.088, 0.97, 19.574], [9.042, 9.574, 22.254], [2.674, 7.821, 21.958], [5.413, 4.396, 19.594], [9.442, 0.85, 17.902], [9.333, 6.049, 20.122], [4.857, 4.527, 12.166], [9.337, 1.323, 16.118], [1.348, 10.081, 12.202], [7.366, 4.446, 11.479], [1.271, 9.836, 14.238], [5.825, 9.51, 12.473], [1.821, 2.838, 12.455], [1.776, 0.633, 15.391], [2.861, 2.866, 18.624], [1.237, 9.475, 19.618], [1.362, 2.307, 19.576], [3.163, 5.241, 13.828], [7.965, 9.533, 18.538], [2.909, 4.267, 12.353], [1.384, 10.078, 16.765], [8.1, 2.541, 16.412], [9.263, 4.298, 18.27], [0.124, 0.961, 12.434], [2.218, 6.889, 13.117], [5.568, 2.936, 14.88], [7.0, 8.491, 14.522], [1.192, 7.266, 17.651], [5.016, 6.107, 13.349], [9.718, 7.585, 15.072]]}, "structure_after_r2SCAN": {"cell_angstrom": [10.5, 10.5, 29.0], "elements": "O Si O O O O O O Si Si O O O Si O O O Si O O Si O O O Si Si O Si Si Si Si O O O O O O Si Si O Si O Si O O O O O Si Si O O O Si O O O Si O O Si O Si O O Si Si O O O O O Hf O O O Hf O O O O O O O O O Hf O Hf O O O O O O O Hf O O O O O Hf O Hf O O O Hf O Hf Hf Hf O O O Hf O Hf Hf O O O Hf Hf O Hf O Hf O O Hf O O O Hf O Hf Hf Hf O Hf O O O Ge Ti O O O O Ti Ge O O O Ti Ti O O O O Ti O O O Ti O", "tags": "110000110001111101010001101100011000100010010101110001001001010101101000212111222211222212122122111221111212222212121111211221222122111112122111111111111111111111111111", "positions_angstrom": [[9.677, 3.758, 12.134], [0.753, 1.156, 9.309], [7.84, 9.416, 5.692], [8.157, 5.403, 7.481], [1.144, 0.239, 5.938], [3.814, 4.537, 5.679], [6.689, 8.764, 10.307], [6.944, 0.898, 9.631], [5.002, 1.686, 6.214], [2.759, 5.348, 6.641], [5.724, 2.92, 5.468], [4.756, 1.65, 12.698], [4.685, 10.519, 10.252], [4.552, 0.222, 11.904], [8.737, 10.283, 20.151], [7.787, 5.188, 14.329], [7.448, 3.324, 8.989], [8.855, 4.944, 11.418], [1.737, 1.59, 8.06], [3.066, 10.262, 12.359], [8.158, 5.497, 5.853], [0.932, 2.723, 5.74], [3.029, 6.828, 6.06], [9.232, 5.017, 9.843], [9.664, 7.974, 11.655], [9.995, 9.21, 8.744], [9.804, 8.417, 10.126], [0.26, 2.615, 11.756], [6.322, 9.556, 6.258], [4.019, 7.942, 6.676], [8.679, 4.283, 8.531], [5.432, 5.68, 9.957], [9.303, 6.414, 11.984], [1.177, 5.092, 6.54], [6.14, 9.698, 7.875], [0.122, 8.522, 5.695], [5.678, 0.74, 15.007], [4.744, 5.787, 8.538], [5.435, 4.437, 5.922], [9.903, 0.354, 8.793], [5.783, 4.437, 10.949], [5.652, 0.36, 5.597], [0.051, 3.935, 6.318], [3.712, 7.706, 12.919], [9.838, 3.474, 7.713], [5.35, 3.043, 10.227], [8.956, 8.503, 7.731], [1.398, 0.148, 10.412], [6.934, 10.294, 15.345], [6.258, 2.264, 9.099], [4.578, 7.365, 8.112], [5.369, 8.294, 5.844], [9.338, 4.465, 5.364], [6.782, 8.651, 11.952], [8.583, 6.984, 5.453], [2.973, 9.179, 6.585], [0.322, 2.493, 10.13], [1.333, 9.26, 6.542], [5.412, 1.902, 7.759], [5.352, 6.191, 14.987], [9.041, 8.372, 6.109], [8.37, 0.596, 15.12], [1.845, 1.586, 6.441], [8.396, 8.782, 12.293], [5.596, 4.886, 7.485], [4.743, 1.888, 14.36], [6.076, 10.022, 9.474], [3.397, 1.702, 6.031], [0.61, 8.375, 12.345], [3.217, 5.222, 8.224], [0.969, 8.95, 8.099], [6.674, 5.241, 5.224], [5.971, 8.395, 23.405], [6.315, 4.657, 17.912], [9.927, 6.656, 23.778], [3.492, 6.58, 20.179], [7.856, 7.195, 14.651], [8.862, 3.066, 20.151], [1.869, 10.153, 23.825], [4.674, 10.144, 23.774], [2.188, 4.897, 22.001], [9.968, 4.908, 21.815], [1.84, 7.482, 14.96], [0.092, 2.27, 15.583], [1.87, 6.647, 23.819], [7.444, 1.398, 22.014], [5.97, 1.396, 23.401], [7.116, 10.149, 23.831], [-0.263, 4.811, 19.703], [9.974, 1.4, 21.818], [6.31, 9.245, 19.452], [9.92, 3.16, 23.769], [2.193, 1.398, 22.01], [3.314, 2.018, 18.107], [4.724, 8.39, 21.816], [7.446, 8.402, 22.02], [0.671, 8.712, 15.902], [1.178, 4.72, 18.159], [5.992, 3.25, 19.99], [4.717, 4.894, 21.808], [1.864, 3.152, 23.82], [6.437, 1.262, 18.684], [7.493, 3.069, 18.623], [6.935, 9.904, 16.897], [6.576, 4.603, 15.724], [9.976, 8.414, 21.825], [3.208, 1.725, 14.885], [7.44, 4.904, 22.008], [3.308, 6.647, 22.292], [7.111, 3.149, 23.82], [8.558, 6.652, 22.304], [0.72, 4.901, 23.398], [2.271, 6.561, 18.435], [4.723, 1.391, 21.813], [3.603, 7.965, 18.014], [4.673, 6.64, 23.77], [4.577, 8.363, 19.659], [6.001, 6.689, 19.537], [-0.271, 8.329, 19.621], [7.676, 6.566, 18.439], [4.669, 3.148, 23.767], [1.819, 5.857, 11.681], [6.405, 7.184, 12.58], [0.726, 8.402, 23.408], [0.72, 1.401, 23.403], [7.398, 6.595, 16.467], [3.309, 10.148, 22.297], [7.116, 6.645, 23.829], [8.553, 3.153, 22.295], [0.864, 6.608, 19.922], [9.926, 10.16, 23.789], [3.304, 3.148, 22.29], [3.476, 3.297, 20.206], [8.665, 8.403, 18.317], [3.81, 10.225, 20.115], [-0.238, 1.179, 19.745], [3.57, 4.852, 18.182], [5.966, 4.897, 23.396], [4.639, 1.524, 19.611], [8.562, 10.153, 22.309], [2.194, 8.4, 22.013], [4.964, 4.947, 19.643], [9.072, 1.358, 17.953], [8.864, 6.602, 20.172], [4.707, 4.73, 12.143], [9.035, 1.808, 16.18], [1.262, 10.277, 12.253], [7.27, 4.592, 11.52], [1.131, 10.189, 14.265], [5.779, 9.807, 12.444], [1.727, 3.051, 12.318], [1.539, 1.081, 15.39], [2.41, 3.429, 18.675], [0.772, 10.04, 19.676], [0.917, 2.86, 19.629], [2.958, 5.441, 13.841], [7.531, 10.086, 18.583], [2.746, 4.531, 12.311], [1.224, 10.521, 16.755], [7.794, 3.032, 16.46], [8.822, 4.859, 18.326], [0.02, 1.16, 12.408], [2.089, 7.093, 13.235], [5.352, 3.331, 14.76], [6.876, 8.916, 14.544], [0.766, 7.827, 17.721], [4.868, 6.338, 13.356], [9.56, 7.983, 15.103]]}, "run_times": ["melt and quench of 2 cells with the learned potential PET-MAD, 64 runs (168 atoms): 2,078 to 5,121 s each on 4 vCPUs (AMD EPYC, Intel Xeon).", "r²SCAN relaxation, 128 runs (168 atoms): 101 to 669 s each on 16 vCPUs (AMD EPYC, Intel Xeon).", "HSE06 single point, 4 runs (168 atoms): 376 to 597 s each on 16 vCPUs (AMD EPYC)."]}